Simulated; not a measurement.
{"formula": "Rb2SnTe5", "space_group": "I4/mcm", "property": "surface energy and band edges", "of": {"face": "(1 0 1)", "terminations": ["Te, with Rb (out of RbTe) at 0.30 Å and Te at 1.71 Å beneath it as cut", "Te, with Te (out of RbTe) at 0.30 Å and Te at 1.71 Å beneath it as cut"]}, "method": {"name": "r²SCAN+rVV10 on a slab", "program": "dft"}, "notes": ["The cut isn't flat, but goes round some atoms.", "The cut breaks 18.2 Rb–Te (3.65 to 4.34 Å) and 2.6 Te–Te (3.04 Å) bonds per nm², for the two new faces together.", "The slab's two sides differ, so its energy and stress are their means, and any pair of numbers is in the order of the terminations.", "The slab is bare and stoichiometric. A learned potential (PET-OMat) chose its cut.", "The values leave out spin–orbit coupling.", "The remaining notes are on the crystal's structure and ground state.", "Without spin–orbit coupling, a narrow gap in r²SCAN+rVV10 of a compound of Sb, Te, Hg or Tl can be too wide as well as too narrow."], "caution": "Some of these results are doubtful; see the notes after them.", "values": {"mean_surface_energy_J_per_m2": null, "ionisation_energy_eV": null, "electron_affinity_eV": null}, "structure": {"cell": {"a": 8.676, "c": 15.517}, "sites": [["Rb", "4a", 0, 0, 0.25], ["Rb", "4c", 0, 0, 0], ["Sn", "4b", 0, 0.5, 0.25], ["Te", "4d", 0, 0.5, 0], ["Te", "16l", 0.1769, 0.6769, 0.1369]], "relaxed_in": "r²SCAN+rVV10", "starting_structure": "a calculated one from the Materials Project", "slab": {"atoms": 48, "thickness_A": 22.7, "surface_cell": {"a": 8.68, "b": 9.89, "gamma": 116.0}}}, "ground_state": {"method": "r²SCAN+rVV10", "program": "dft", "energy_above_hull_meV_per_atom": 0, "magnetic_order": "none"}, "notes_on_the_results": {"notes": ["As cut, the slab has an electric field inside, from a polar cut or from charge that passes between its sides, and it wasn't relaxed. Another termination of this face needn't have one. Such a field tilts a slab's levels, and makes its energy depend on its thickness. So its figures are unreliable, and none is given as a value.", "The remaining notes are on the crystal's structure and ground state.", "The crystal's relaxation began in space group I4cm with 16 atoms in the primitive cell, and ended within 0.03 Å of the higher symmetry of space group I4/mcm."], "on_the_method": {"known_error": "None applies, since it gives no value."}}, "run_times": {"this_property": ["The learned potential PET-OMat, first guess at the structure, which DFT may not use (16 atoms): 11 s on 4 vCPUs (Intel Xeon).", "The learned potential PET-OMat, screening and relaxations of candidate slabs, 3 runs (at most 128 atoms): from 51 s (1 face) to 9.7 min (12 faces) on 16 vCPUs, summing to 12 min.", "r²SCAN+rVV10 relaxation in a fixed cell, 11 runs (cell with vacuum): from 51 s (32 atoms, 9 k-points, 6 steps) to 6.4 min (64 atoms, 6 k-points, 17 steps) on 16 vCPUs (AMD EPYC), summing to 28 min.", "r²SCAN+rVV10 single point, 22 runs: from 15 s (32 atoms, 4 k-points, cell with vacuum) to 5.6 min (48 atoms, 42 k-points, cell with vacuum) on 16 vCPUs, summing to 30 min.", "r²SCAN+rVV10 single point, 3 runs (16 atoms): from 28 s (64 k-points) to 52 s (60 k-points) on 4 vCPUs, summing to 1.9 min.", "r²SCAN+rVV10 single point with band energies, 5 runs (cell with vacuum): from 1.9 min (48 atoms, 9 k-points, bands at 14 k-points) to 8.9 min (96 atoms, 8 k-points, bands at 17 k-points) on 16 vCPUs, summing to 22 min.", "r²SCAN+rVV10 single point with band energies, 2 runs (16 atoms, bands at 1 k-point): 17 s (3×3×3 k-mesh) and 18 s (32 k-points) on 4 vCPUs (AMD EPYC).", "HSE06 single point with band energies (16 atoms, 3×3×3 k-mesh, bands at 5 k-points): 49 s on 16 vCPUs (AMD EPYC).", "HSE06 single point, 5 runs (cell with vacuum): from 94 s (32 atoms, 4 k-points) to 4.4 min (48 atoms, 4 k-points) on 16 vCPUs (AMD EPYC), summing to 14 min.", "Together these used 29 vCPU-hours.", "These runs were for 6 cuts of its faces together."]}}